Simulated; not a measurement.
{"formula": "CsRb3Tl2Br6", "space_group": "C2/m", "property": "electric field gradients and quadrupole couplings", "method": {"name": "r²SCAN+rVV10", "program": "dft", "known_error": "In our tests on 74 crystals, 83 quadrupole couplings of various elements lay typically 10% from the measured ones, and within 25% four times in five, though small ones can be far off."}, "notes": ["The gradients are for atoms at rest. Vzz is the tensor's principal value of largest size. A coupling is the size of eQVzz/h, for the isotope's tabulated quadrupole moment Q (Stone, IAEA, INDC(NDS)-0833, 2021). A site's number counts its element's sites in the structure's order.", "Spin–orbit coupling is left out, which can move the gradients at and beside Tl. In our tests it moved some heavy elements' by next to nothing, and Bi's in Bi₂Se₃ by over half.", "We haven't compared a gradient at Tl with measurement, so the known error doesn't cover it.", "The remaining notes are on the crystal's structure and ground state.", "Without spin–orbit coupling, the gap in r²SCAN+rVV10 of a halide of Tl or Pb is typically about 10% too narrow.", "With spin–orbit coupling a gap in r²SCAN+rVV10 is usually too narrow, so it needn't be nearer the real one than the gap without."], "caution": "Some of these results are doubtful; see the notes after them.", "structure": {"cell": {"a": 21.064, "b": 4.822, "c": 9.684, "beta": 103.62}, "sites": [["Cs", "2a", 0, 0, 0], ["Rb", "2c", 0, 0, 0.5], ["Rb", "4i", 0.3348, 0, 0.1701], ["Tl", "4i", 0.331, 0, 0.664], ["Br", "4i", 0.1687, 0, 0.5777], ["Br", "4i", 0.1716, 0, 0.0906], ["Br", "4i", 0.4968, 0, 0.7359]], "relaxed_in": "r²SCAN+rVV10", "starting_structure": "a calculated one from the Alexandria database"}, "values": {"sites": {"Cs": {"Vzz_1e21_V_per_m2": -2.15, "asymmetry": 0.24, "isotope": "133Cs", "quadrupole_coupling_size_MHz": 0.178, "highest_NQR_line_MHz": 0.038}, "Rb1": {"Vzz_1e21_V_per_m2": 2.05, "asymmetry": 0.44, "isotope": "87Rb", "quadrupole_coupling_size_MHz": 6.61, "highest_NQR_line_MHz": 3.41}, "Rb2": {"Vzz_1e21_V_per_m2": -0.92, "asymmetry": 0.81, "isotope": "87Rb", "quadrupole_coupling_size_MHz": 2.96, "highest_NQR_line_MHz": 1.63}, "Tl": {"Vzz_1e21_V_per_m2": -0.86, "asymmetry": 0.96}, "Br1": {"Vzz_1e21_V_per_m2": 0.82, "asymmetry": 0.74, "Vzz_axis": "at 49° to its shortest bond (to Tl)", "isotope": "79Br", "quadrupole_coupling_size_MHz": 6.1, "highest_NQR_line_MHz": 3.31}, "Br2": {"Vzz_1e21_V_per_m2": -4.1, "asymmetry": 0.07, "Vzz_axis": "along its bonds to Cs and Rb", "isotope": "79Br", "quadrupole_coupling_size_MHz": 30.6, "highest_NQR_line_MHz": 15.3}, "Br3": {"Vzz_1e21_V_per_m2": 4.38, "asymmetry": 0.04, "Vzz_axis": "along its bonds to Rb and Tl", "isotope": "79Br", "quadrupole_coupling_size_MHz": 32.7, "highest_NQR_line_MHz": 16.3}}}, "ground_state": {"method": "r²SCAN+rVV10", "program": "dft", "energy_above_hull_meV_per_atom": 29, "magnetic_order": "none"}, "notes_on_the_results": {"notes": ["By Löwdin's projections, Br1's p orbital along the axis of Vzz holds 1.86 electrons, and the two across it 1.86 each on average; Br2's p orbital along the axis of Vzz holds 1.88 electrons, and the two across it 1.86 each on average; Br3's p orbital along the axis of Vzz holds 1.85 electrons, and the two across it 1.87 each on average. These counts move charge from anions to cations, so they compare only between sites with like neighbours, and to about 0.03 electron. In our tests an imbalance of under 0.2 electron followed the gradient poorly.", "Where the asymmetry is near 1, Vzz's sign and axis say little."]}, "run_times": {"this_property": ["r²SCAN+rVV10 single point with electric field gradients (12 atoms, 96 k-points): 13 s on 16 vCPUs (Intel Xeon).", "r²SCAN+rVV10 single point (12 atoms, 96 k-points): 14 s on 16 vCPUs (Intel Xeon).", "Together these used 7.2 vCPU-minutes."]}}